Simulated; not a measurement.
{"formula": "NaNpO3", "space_group": "Cc", "property": "magnetic ordering temperature, exchange couplings and magnons", "method": {"name": "r²SCAN+U (U = 1 eV on Np) fit to collinear orders' energies, with a classical Monte Carlo", "program": "The DFT code and UppASD 6.0.2", "known_error": "Our tests had too few crystals with such spins to give its error."}, "notes": ["These values belong to the calculated collinear order, which may well not be the real one, and another order would have others.", "The couplings are from the energies of collinear orders, with the relaxed crystal held. 21 runs were made, in cells of up to 20 atoms. The k-meshes have 32 to 64 points.", "The Curie–Weiss temperature is much rougher than an ordering temperature, and can have the wrong sign where couplings compete.", "With the same couplings, quantum spins S would have mean-field and Curie–Weiss temperatures (S + 1)/S times as large as these classical ones.", "With a U the couplings and magnons may still be too strong. Classical spins order too low, which can hide that in the temperature.", "The remaining notes are on the crystal's structure and ground state.", "The ground state's moments on neptunium are the spins alone, without the orbital moments that spin–orbit coupling brings. The real moments on neptunium, and their order, may be quite different, or they may vanish.", "An order of f orbitals can distort a crystal far more here than it really does.", "With spin–orbit coupling a gap in r²SCAN+U is usually too narrow, so it needn't be nearer the real one than the gap without.", "r²SCAN+U can choose the wrong magnetic order, or give one to a crystal that really has none."], "caution": "Some of these results are doubtful; see the notes after them.", "structure": {"cell": {"a": 9.882, "b": 5.898, "c": 5.859, "beta": 122.74}, "sites": [["Na", "4a", 0, 0.238, 0], ["Np", "4a", 0.2291, 0.25, 0.6874], ["O", "4a", 0.1785, 0.4341, 0.9207], ["O", "4a", 0.2694, 0.077, 0.4334], ["O", "4a", 0.4795, 0.3438, 0.9258]], "relaxed_in": "r²SCAN+U (U = 1 eV on Np)", "starting_structure": "a calculated one, made by putting other elements into a structure from the Materials Project or the Crystallography Open Database and relaxing it with the learned potential PET-OMat"}, "values": {"curie_temperature_K": null}, "ground_state": {"method": "r²SCAN+U", "program": "dft", "energy_above_hull_meV_per_atom": 59, "magnetic_order": "ferromagnetic", "kind_of_order_is_decided_in_this_method": false}, "notes_on_the_results": {"notes": ["Because of the f moments of Np, none of the figures below is given as a value.", "They are fitted to E = −Σ J e·e over pairs of unit vectors, so a positive J favours parallel spins. There are 11 couplings, out to 8.3 Å, which take in those of longer bonds. Of the couplings, 3 are too small to tell from none, and taken as none. The fit has no separate term for 5 bonds within that reach, the shortest at 7.22 Å, so their couplings are either missing or taken in by others. The fit misses the energies by 0.04 meV per spin, where those energies span 20 meV per spin. The spins are Np 2.0 μB, by the orders' net moments. Spin–orbit coupling is left out, and the functional describes the f moments of Np badly, so what follows may be far from the truth.", "The chief couplings in meV, each with the first atom's number of such neighbours: Np–Np +4.90 (2 at 4.16 Å), +4.69 (2 at 4.16 Å), −0.45 (2 at 4.16 Å), +0.10 (2 at 5.75 Å), +0.10 (2 at 5.86 Å), +0.07 (2 at 5.90 Å), +0.14 (2 at 6.01 Å), +0.13 (2 at 6.01 Å).", "All of one atom's couplings add up to: Np +19.4 meV.", "Cooled in UppASD, the model ends in another collinear order, 0.14 meV per spin below this order. That gain is 1.5% of the cooled state's energy. In that state the Np–Np pairs at 4.16 Å that are parallel in this order have a mean cosine of +0.33, and the Np–Np pairs at 6.01 Å that are parallel in this order have a mean cosine of −1.00.", "In a classical Monte Carlo (UppASD) the cooled state orders at 40 K, against 76 K in mean field. That state isn't the collinear order that was calculated. In one direction its order has next to no stiffness, since its layers or chains are hardly coupled or since couplings cancel, and a lone layer or chain of such spins never quite orders. So the Monte Carlo's figure is only an estimate: the temperature at which the order spreads across the finite sample that was simulated, or across one of its layers. Whether and where the real crystal orders would depend on its anisotropy and on quantum fluctuations, which are left out. The Curie–Weiss temperature is +75 K for these classical spins.", "The remaining notes are on the crystal's structure and ground state.", "The crystal's relaxation began in space group R3c with 10 atoms in the primitive cell, and didn't keep that symmetry.", "Another structure of this formula, one built by analogy with a form of NaUO₃, in space group Pnma, lies 7 meV per atom below the crystal.", "The magnetic order is undecided, since the lowest states are too close to rank with confidence.", "The gap depends on the order: in r²SCAN+U and on the same k-points, another state, with opposed spins and no net moment, has a gap that is 0.33 eV wider."]}, "run_times": {"this_property": ["r²SCAN+U single point, 7 runs (spin-polarised): from 61 s (10 atoms, 4×4×4 k-mesh) to 3.1 min (20 atoms, 36 k-points) on 4 vCPUs (Intel Xeon), summing to 15 min.", "r²SCAN+U single point, 14 runs (20 atoms, spin-polarised): from 27 s (32 k-points) to 92 s (36 k-points) on 16 vCPUs, summing to 13 min.", "UppASD, classical Heisenberg Monte Carlo temperature scan with the model's ground state (2 spins and 16 couplings per cell, supercells of some thousands of spins): 35 s on 16 vCPUs (AMD EPYC).", "Together these used 4.7 vCPU-hours."]}}